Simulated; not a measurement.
{"formula": "Sr2GaTaO6", "space_group": "I4/m", "property": "orbital make-up of the electronic states", "method": {"name": "r²SCAN, with Löwdin's projections of the states", "program": "our DFT code", "known_error": "In our tests on 61 crystals, our DFT code and VASP agreed within 0.05 eV on a centre and 1 point on a share nine times in ten, but another choice of orbitals often changes a share by 10 to 60% of itself, and typically moves a centre by 0.1 eV, or by 0.3 for an early metal's d and 0.7 for a metal's p."}, "notes": ["Our DFT code projects the states on free atoms' orbitals, made orthogonal by Löwdin's method, and our own script averages over energy, so counts and shares are approximate.", "A shell's centre is the mean energy of the middle 80% of its filled states, over all its element's atoms, and its marks are the means around their 10% and 90% points. Its count includes its share of the bonds, so a formally empty shell has one too.", "What a shell has below the lowest energy that is counted, as in the 2s bands of N, O and F, is left out, so its count can be short.", "Energies are from the valence-band top, and states are counted down to −12 eV, or −17 for Ga 4s. A shell may have gaps between its marks, so its centre is a mean and needn't be a level. Weight in a distant band can pull a mark far out, and the centre too.", "The shares of the highest filled and the lowest empty state are means over any states that are degenerate with them. Those within 0.3 eV can differ, since a flatter band nearby can outweigh that state.", "The rest of the states lies in shells that aren't named, such as most elements' outer s, or in no orbital, as between the atoms. Most metals' empty p shells aren't projected on, so their neighbours' counts and shares take in part of that weight.", "The empty d shell of Sr is projected on for the shares, and not for the counts.", "The d shell of Sr is wide enough to take in part of the neighbours' states, so its weight in the filled states can be too high.", "These states are calculated without spin–orbit coupling, which would split Ta 5d.", "The remaining notes are on the crystal's structure and ground state.", "In a wide-gap oxide of Ti, V, Nb, Ta, Mo or W, the gap in r²SCAN is typically 0 to 15% below the measured edge of absorption, by our tests.", "With spin–orbit coupling a gap in r²SCAN is usually too narrow, so it needn't be nearer the real one than the gap without."], "values": {"filled_shells": {"Ga 4s": {"electrons_per_atom": 0.5, "centre_eV": -6.21, "lower_mark_eV": -6.6, "upper_mark_eV": -4.6}, "Ga 4p": {"electrons_per_atom": 0.7, "centre_eV": -3.95, "lower_mark_eV": -4.8, "upper_mark_eV": -1.8}, "Ta 5d": {"electrons_per_atom": 2.4, "centre_eV": -3.57, "lower_mark_eV": -5.0, "upper_mark_eV": -2.3}, "O 2p": {"electrons_per_atom": 5.1, "centre_eV": -2.05, "lower_mark_eV": -4.5, "upper_mark_eV": -0.5}}, "shares_within_0.3_eV_of_the_valence_band_top_percent": {"O 2p": 97, "Sr 4d": 2, "the rest": 1}, "shares_within_0.3_eV_of_the_conduction_band_bottom_percent": {"Ta 5d": 67, "O 2p": 18, "Sr 4d": 9, "Ga 4p": 1, "the rest": 5}, "shares_of_the_highest_filled_state_percent": {"O 2p": 98, "Sr 4d": 1, "the rest": 1}, "shares_of_the_lowest_empty_state_percent": {"Ta 5d": 61, "O 2p": 21, "Sr 4d": 11, "the rest": 6}}, "structure": {"cell": {"a": 5.561, "c": 7.927}, "sites": [["Sr", "4d", 0, 0.5, 0.25], ["Ga", "2a", 0, 0, 0], ["Ta", "2b", 0, 0, 0.5], ["O", "4e", 0, 0, 0.2502], ["O", "8h", 0.2222, 0.2777, 0]], "relaxed_in": "r²SCAN", "starting_structure": "a measured one from the Crystallography Open Database"}, "ground_state": {"method": "r²SCAN", "program": "our DFT code", "energy_above_hull_meV_per_atom": 0, "magnetic_order": "none"}, "run_times": {"this_property": ["Our DFT code, r²SCAN single point with density of states, 2 runs (10 atoms, 7×7×7 k-mesh, 14×14×14 k-mesh for the density of states): 13 to 14 s each on 16 vCPUs.", "Of these, the runs added for the analysis of the shells used 3.5 vCPU-minutes.", "Of these, the runs added for the analysis of the band edges used 3.7 vCPU-minutes."]}}